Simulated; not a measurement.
{"material": "amorphous Ta₅₂Ba₁₉Ga₁₇Ge₁₂ oxide", "nominal_atomic_percent": {"Ba": 6.37, "Ga": 5.7, "Ge": 4.02, "O": 66.5, "Ta": 17.42}, "how_its_cells_were_made": "The learned potential PET-MAD-S 1.6 cooled 6 melts of about 102 atoms (starting temperature 3900 to 4500 K) at 87 to 99 K/ps, with its pressure corrected to DFT's, to 45% of their starting temperature, and then to 300 K in a few ps. VASP, in r²SCAN+rVV10 without spin, then relaxed each glass's atoms and volume at 0 K. Springs kept the hot anions from pairing. So fast a quench leaves more disorder than a real glass has, and the composition may really crystallise or unmix.", "cell": "Number 4 of 6. One cell's values scatter about the glass's.", "atoms_in_the_cell": {"Ba": 7, "Ga": 6, "Ge": 4, "O": 69, "Ta": 18}, "structure": {"method": "A learned potential's quench, last relaxed in r²SCAN+rVV10 by our DFT code.", "cubic_cell_side_angstrom": 11.541, "positions_angstrom": {"Ba": [[3.55, 0.61, 0.48], [8.1, 7.14, 0.65], [1.43, 9.88, 7.15], [1.56, 7.87, 0.28], [10.77, 6.76, 3.89], [8.56, 2.44, 1.85], [7.33, 2.19, 5.82]], "Ga": [[7.29, 10.64, 0.21], [5.23, 8.82, 7.6], [2.75, 1.19, 3.92], [11.38, 1.8, 10.92], [11.18, 10.56, 1.74], [7.91, 4.4, 10.04]], "Ge": [[1.94, 1.84, 8.71], [10.99, 3.01, 4.96], [4.63, 9.44, 10.54], [5.14, 3.21, 3.7]], "O": [[9.76, 2.09, 9.98], [2.78, 3.42, 8.82], [11.14, 5.87, 1.35], [1.38, 10.02, 2.15], [5.92, 4.47, 4.84], [6.31, 9.72, 4.17], [3.27, 6.13, 9.59], [10.9, 11.52, 11.45], [5.29, 4.74, 7.84], [7.89, 10.25, 1.88], [5.52, 10.32, 0.22], [4.96, 2.23, 7.3], [3.7, 5.86, 4.64], [8.34, 9.39, 10.82], [2.84, 0.59, 7.84], [1.01, 2.37, 4.4], [0.92, 8.53, 4.9], [4.61, 4.04, 10.65], [3.99, 6.36, 0.77], [5.31, 7.84, 10.36], [0.73, 5.95, 10.31], [9.03, 4.35, 11.53], [9.68, 7.21, 7.57], [4.24, 7.35, 7.26], [0.02, 3.58, 10.01], [6.3, 6.8, 5.78], [7.74, 0.72, 11.08], [4.53, 4.22, 2.4], [11.17, 8.81, 9.44], [6.77, 0.39, 8.18], [11.45, 3.08, 0.9], [6.96, 2.89, 9.45], [2.41, 7.48, 2.71], [2.15, 1.87, 2.26], [11.28, 11.26, 5.79], [10.67, 9.11, 0.66], [6.7, 5.66, 10.57], [6.99, 8.45, 7.68], [9.1, 4.58, 8.68], [8.56, 6.0, 5.26], [9.46, 11.08, 9.09], [5.46, 0.41, 5.78], [9.69, 1.92, 4.53], [8.06, 7.64, 3.2], [2.99, 9.72, 10.91], [9.04, 1.97, 7.7], [7.89, 4.88, 2.7], [10.15, 9.8, 3.36], [4.62, 1.32, 9.59], [4.27, 10.13, 6.64], [10.44, 3.78, 6.36], [1.53, 1.28, 10.33], [2.79, 5.22, 6.86], [2.48, 11.02, 4.67], [3.8, 2.54, 4.58], [11.01, 4.1, 3.56], [8.39, 11.24, 4.63], [0.44, 2.09, 7.86], [10.91, 0.62, 2.62], [5.57, 6.66, 2.93], [0.05, 5.09, 8.03], [6.49, 2.24, 3.26], [1.26, 7.22, 8.16], [8.74, 8.75, 5.43], [9.92, 6.5, 10.4], [4.95, 10.12, 8.94], [4.3, 0.12, 3.11], [2.02, 4.8, 2.43], [3.88, 8.89, 4.34]], "Ta": [[4.78, 5.96, 10.7], [3.77, 5.97, 2.77], [8.1, 9.55, 3.61], [4.66, 5.79, 6.35], [10.11, 9.94, 10.53], [10.86, 4.97, 11.34], [7.09, 5.94, 3.92], [1.96, 5.32, 8.47], [11.03, 6.86, 8.85], [8.27, 0.99, 9.2], [8.1, 7.47, 6.53], [10.24, 0.02, 4.37], [4.83, 0.32, 7.68], [10.43, 3.27, 8.29], [0.97, 3.32, 2.51], [5.06, 3.08, 9.03], [2.12, 9.15, 3.7], [4.71, 10.62, 4.6]]}}, "density": {"method": "The volume that VASP's r²SCAN+rVV10 gave after the learned potential's quench.", "known_error": "It was 4% from the measured density (root mean square) in 45 oxide glasses and dense films.", "g_per_cm3": 6.51}, "thermal_conductivity": {"method": "Calculated by the harmonic theory of Allen and Feldman, in r²SCAN+rVV10 without spin, by our plane-wave PAW DFT code. That relaxed the cell's atoms again at its volume, to 0.003 eV/Å, and found its force constants by perturbation theory, at 500 eV and Γ. They were interpolated to 4×4×4 wavevectors, with the long-ranged forces of the Born charges. A mode's diffusivity sums its couplings to the others by the heat flux, and we gave that sum's delta function a Gaussian's standard deviation of 0.99 meV, which is four spacings of the lower half of the modes. The modes have Bose–Einstein statistics, and the structure is frozen at every temperature. Anharmonicity, the long free paths of sound waves, any electrons' heat and a film's interfaces are left out.", "known_error": "It usually reads low, and it failed its check on films. For about 55 bulk oxide glasses at room temperature, it gave a median 0.8 of the measured value, and 0.65 to 1.1 for eight in ten. About a quarter of those were measured as diffusivities, which we multiplied by our own heat capacities. For 19 oxide and nitride films the median was 0.8 too, but that range was 0.5 to 1.6, and it predicted the changes between one laboratory's films no better than assuming none. In–Zn and In–Ga–Zn oxides read 0.45 to 0.75, and no oxide of Hf or Zr could be checked. Other temperatures are nearly unchecked, and the cold values can be much lower still, as Si₃N₄'s was at 100 K.", "at_300_k_w_per_m_k": 0.574, "along_x_y_and_z_at_300_k_w_per_m_k": [0.605, 0.57, 0.547], "by_temperature_w_per_m_k": {"100 K": 0.328, "150 K": 0.419, "200 K": 0.486, "250 K": 0.536, "300 K": 0.574, "400 K": 0.624, "500 K": 0.653, "600 K": 0.672}}, "dielectric_response": {"method": "Perturbation theory in r²SCAN+rVV10 by our DFT code, on a shifted 2×2×2 mesh, with the ions' part from the harmonic modes at Γ. One soft mode can dominate that part in a cell.", "known_error": "These weren't themselves checked against measurements. In 356 oxide cells both constants were a median 2% above those of a method in VASP, whose static constant erred by about 25% against measured oxides. That one was 1.6 to 1.8 times too high for five of nine films with much La or Zr, and only 0.4 to 0.6 of the four highest measured constants, those of Nb₂O₅, SrTa₂O₆, LaLuO₃ and a bismuth borate.", "electronic_dielectric_constant": 3.73, "static_dielectric_constant": 15.8, "mean_born_charges_e": {"Ba": 2.86, "Ga": 3.1, "Ge": 3.41, "O": -2.24, "Ta": 5.68}}, "run_times": ["r²SCAN+rVV10 relaxation, perturbation theory with a field and Allen–Feldman sums in our DFT code (104 atoms): 704 s on 16 vCPUs (AMD EPYC)."]}